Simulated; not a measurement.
{"material": "amorphous Ge₂₃Te₄₀Se₃₇", "nominal_atomic_percent": {"Ge": 23.0, "Se": 37.0, "Te": 40.0}, "how_its_cells_were_made": "A learned potential (a NEP) cooled 6 melts of about 100 atoms (starting temperature 1200 K) at 0.7 K/ps, under 0.3 GPa, and another, PET-MAD, annealed them. VASP, in r²SCAN+rVV10 without spin, then relaxed each glass's atoms and volume at 0 K. The melts were cooled under a load, which was chosen to bring six trial glasses near their measured densities. So fast a quench leaves more disorder than a real glass has, and the composition may really crystallise or unmix.", "cell": "Number 3 of 6. One cell's values scatter about the glass's.", "atoms_in_the_cell": {"Ge": 23, "Se": 37, "Te": 40}, "structure": {"method": "A learned potential's quench, last relaxed in r²SCAN+rVV10 by our DFT code.", "cubic_cell_side_angstrom": 14.829, "positions_angstrom": {"Ge": [[2.91, 13.02, 13.1], [5.94, 0.62, 10.45], [3.21, 6.15, 0.18], [9.08, 5.64, 3.44], [12.65, 6.58, 4.8], [11.11, 10.25, 6.87], [14.02, 9.93, 9.58], [0.39, 3.57, 5.48], [14.0, 0.28, 6.4], [8.29, 0.89, 0.16], [2.05, 6.05, 4.15], [10.77, 3.01, 1.38], [8.13, 8.51, 5.59], [7.68, 5.2, 6.82], [14.82, 13.28, 14.44], [4.61, 0.56, 0.61], [9.2, 8.51, 13.78], [9.93, 12.24, 0.54], [12.66, 14.72, 1.16], [8.54, 0.26, 2.65], [11.22, 13.65, 6.51], [6.74, 6.16, 0.76], [8.84, 11.75, 4.39]], "Se": [[5.14, 4.95, 14.31], [7.15, 4.62, 2.52], [4.25, 13.06, 0.24], [9.8, 2.24, 3.35], [8.19, 5.32, 9.12], [13.41, 9.67, 7.2], [11.82, 1.03, 7.12], [0.72, 0.42, 8.17], [2.5, 8.16, 5.17], [2.68, 4.16, 5.56], [2.83, 13.64, 5.2], [10.83, 13.81, 2.32], [1.18, 11.42, 13.57], [12.55, 13.61, 13.82], [7.95, 11.83, 2.22], [8.9, 13.8, 13.7], [6.17, 1.63, 14.05], [9.72, 4.94, 5.65], [7.63, 2.22, 10.76], [9.6, 2.74, 14.19], [6.35, 7.06, 6.12], [7.17, 10.66, 5.68], [9.14, 13.92, 5.37], [9.82, 8.31, 7.29], [14.55, 5.2, 3.8], [13.02, 2.21, 1.12], [8.92, 8.04, 3.4], [3.27, 5.11, 2.32], [13.27, 13.03, 5.47], [11.02, 10.74, 4.53], [10.57, 12.1, 8.24], [0.0, 1.45, 4.51], [11.59, 4.74, 11.33], [6.3, 13.41, 11.63], [8.43, 6.26, 13.92], [6.05, 3.67, 6.03], [14.65, 13.6, 1.94]], "Te": [[2.18, 11.02, 2.54], [3.67, 5.95, 11.19], [1.63, 4.86, 9.52], [5.94, 8.41, 1.8], [13.11, 8.34, 13.84], [7.2, 1.46, 6.47], [5.37, 0.04, 7.94], [1.22, 11.58, 9.24], [1.88, 11.3, 5.31], [14.74, 7.76, 10.89], [6.78, 9.21, 9.29], [10.04, 8.49, 11.27], [5.85, 8.59, 11.77], [14.22, 13.66, 9.83], [11.24, 0.56, 11.29], [4.55, 10.2, 7.97], [12.77, 11.27, 11.48], [9.48, 1.25, 9.29], [4.06, 12.4, 10.84], [1.0, 8.54, 2.08], [3.86, 8.67, 0.0], [13.73, 6.69, 7.36], [2.64, 8.56, 11.12], [1.31, 0.4, 13.09], [7.34, 10.43, 13.39], [2.38, 1.9, 0.3], [9.88, 11.21, 11.74], [14.01, 5.96, 0.3], [3.86, 2.03, 11.23], [13.03, 2.64, 11.06], [11.14, 5.53, 1.88], [13.48, 8.88, 3.5], [1.29, 5.44, 13.36], [5.36, 0.91, 3.1], [3.44, 2.98, 8.62], [2.7, 8.13, 7.81], [5.11, 13.17, 3.95], [13.93, 3.88, 7.67], [11.13, 9.11, 0.72], [10.83, 5.59, 9.04]]}}, "density": {"method": "The volume that VASP's r²SCAN+rVV10 gave after the learned potential's quench.", "known_error": "It was about 4% under the measured density in 32 chalcogenide glasses and films.", "g_per_cm3": 4.94}, "thermal_conductivity": {"method": "Calculated by the harmonic theory of Allen and Feldman, in r²SCAN+rVV10 without spin, by our plane-wave PAW DFT code. That relaxed the cell's atoms again at its volume, to 0.003 eV/Å, and found its force constants by perturbation theory, at 300 eV and Γ. They were interpolated to 4×4×4 wavevectors, with the long-ranged forces of the Born charges. A mode's diffusivity sums its couplings to the others by the heat flux, and we gave that sum's delta function a Gaussian's standard deviation of 0.31 meV, which is four spacings of the lower half of the modes. The modes have Bose–Einstein statistics, and the structure is frozen at every temperature. Anharmonicity, the long free paths of sound waves, any electrons' heat and a film's interfaces are left out.", "known_error": "It usually reads low, and it failed its check on changes. For about 35 chalcogenide glasses and films at room temperature, it gave a median of about 0.75 of the measured value, and 0.6 to 1.15 for eight in ten. Most bulk selenides read about 0.7, as did Ge₂Sb₂Te₅, the best-measured film, while one laboratory's films and two Te-rich glasses mostly read high. It followed the changes among bulk Ge–Ga–Se glasses, but among like tellurides it did worse than assuming none. Other temperatures are unchecked, and many such glasses soften or crystallise below 600 K.", "at_300_k_w_per_m_k": 0.137, "along_x_y_and_z_at_300_k_w_per_m_k": [0.154, 0.132, 0.126], "by_temperature_w_per_m_k": {"100 K": 0.128, "150 K": 0.133, "200 K": 0.136, "250 K": 0.137, "300 K": 0.137, "400 K": 0.138, "500 K": 0.138, "600 K": 0.139}}, "dielectric_response": {"method": "Perturbation theory in r²SCAN+rVV10 by our DFT code, on one shifted k-point, with the ions' part from the harmonic modes at Γ. One soft mode can dominate that part in a cell.", "known_error": "These weren't checked against measurements, and defect levels in a quenched cell's gap can inflate them. In 99 chalcogenide cells the electronic constant was a median 6% above that of a method in VASP, and the static one 9%. In this cell, the program warned that the k-points may be too few for this response.", "electronic_dielectric_constant": 11.1, "static_dielectric_constant": 19.3, "mean_born_charges_e": {"Ge": 2.41, "Se": -1.48, "Te": -0.02}}, "run_times": ["r²SCAN+rVV10 relaxation, perturbation theory with a field and Allen–Feldman sums in our DFT code (100 atoms): 3,207 s on 16 vCPUs (AMD EPYC)."]}